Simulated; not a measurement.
{"subject": "A step of wet etching: the Zr–O bond of Zr(OH)₂F–OZr(OH)₃, attacked in water by H₃PO₄, with 3 further water molecules", "context": "The cluster is a free molecule that stands for one site of ZrO₂, with no lattice to hold it. A metal starts with at most four neighbours here, fewer than it has in many solids, and so may react far more easily than its film. Its levels include its uptake of water, which is taken to be fast, so they aren't like for like with a nonmetal's. It can take up only the case's own few waters, which it shares with any second metal, so it may still have too few. The etchant is met in hot phosphoric acid. Clusters and etchants are crossed systematically, so this needn't be a workable etch, and one step's rate isn't a film's etch rate.", "cluster_smiles": "[OH][Zr]([OH])([OH])[O:2][Zr:1]([OH])([OH])[F]", "etchant_smiles": "[OH:3]P(O)(O)=O", "numbered_atoms": "1 is the centre, 2 leaves it, and 3 or an atom like it attacks. Protons on N, O, S and halogens are free to move, so the names are of the starting forms.", "total_charge": 0, "method": {"search": "A learned potential (OrbMol-v2), with a correction for the solvent that we fitted to DFT, searched at random for the complexes, intermediates and saddles, with protons passing directly or by way of the other molecules. It kept only paths on which the named etchant breaks the named bond, though a water may bind the centre too, and which leave the cluster's other bonds whole. So an attack by another of the molecules, on another bond or on a capping group may be faster. It also left out structures with a further bridge to a metal, which can be much lower. Most of that search ran on a quicker network that we taught to copy the potential, which then refined the lowest. A second search tried more of the waters on each metal, and other ways of sharing them and their protons, at the minima and saddles of the likelier paths, and a third did so again at those that then seemed to decide the barrier. DFT converged those that seemed clearly lower, and ωB97M-V chose among them. B3LYP-D4 binds each of a metal's ligands about 10 kJ/mol more weakly than ωB97M-V. That, and its liking for H₃O⁺, were then allowed for in choosing those forms, the paths and the side wells. All structures are closed shells, so no path by way of radicals, or of the solid's own electrons and holes, was searched.", "structures_and_vibrations": "B3LYP-D4 in PySCF, in a C-PCM continuum of water with SMD's radii (but at least 2 Å for metals), then converged the lowest candidates, followed each saddle downhill to both its ends by relaxations in short steps, and gave the vibrations, by differences of its forces. Its basis is def2-SVP on H to F, and def2-TZVP on heavier atoms without the main groups' f functions, with diffuse functions on N, chalcogens and halogens. Every structure, vibration and energy here is from DFT or beyond. ", "energies": "Final energies are single points by PySCF, in the def2-TZVPD basis with density fitting, in SMD's continuum of water at 25 °C, with SMD18's radii for Br and I and at least 2 Å for each metal. Elements past Kr have def2's scalar-relativistic core potentials, and there is no other relativity, no spin–orbit coupling and no counterpoise correction. The second continuum is C-PCM, with 1.2 times the van der Waals radii (1.32 Å for H, and at least 2.4 Å for metals) and no surface tensions. The values in a vacuum are on the same structures. There most ions with two or more negative charges don't bind their last electrons, which only the basis holds in. CCSD(T) is a composite estimate of its basis limit in a vacuum, with ωB97M-V's solvation energy added: Hartree–Fock in quadruple zeta, MP2's correlation extrapolated from triple and quadruple zeta (both by PySCF), and Psi4's DLPNO-CCSD(T) less its local MP2 in triple zeta, with its normal cut-offs, but for a tight one on pairs and looser ones on triples. The bases are jun-cc-pV(n+d)Z for H, B to F and Al to Cl, cc-pwCVnZ for the d block, and aug-cc-pwCVnZ less its highest diffuse shell for the heavier p block, with core potentials from Cu on. The d block's outer cores and the heavier p block's d shells are correlated, and other cores are frozen. On 14 small reactions of ours, the local approximation was 0.014 eV (0.6% of their mean size) from canonical CCSD(T) on average, and at most 0.04 eV (3%), and bound every complex a little too weakly. ωB97M-V was repeated in def2-QZVPPD, as a check of the basis. Psi4 repeated ωB97M-V as a second code, with PCMSolver's IEF-PCM on the same spheres, in the median of five tilings. It began from PySCF's orbitals in a small basis, and took from PySCF SMD's surface tensions and any core potentials' integrals.", "charges_and_bond_orders": "Charges, Wiberg's bond orders (both in intrinsic atomic orbitals) and frontier levels are ωB97M-V's in SMD. Atoms are numbered by their lines in that point's own structure, and angles are in degrees.", "free_energies": "A free energy adds to each method's energy the zero-point and thermal terms of a rigid rotor and harmonic oscillator, with Grimme's free-rotor entropy for soft modes, at 1 mol/L. Each state is the lowest arrangement that was found for it, with no symmetry number or entropy of conformers, so values are for one bond. Changes of conformer and of hydrogen bonds, the moves of protons away from an intermediate's centre or within the reactants' and products' complexes, and a metal's uptake of water are all taken to be fast.", "barriers_and_rates": "The barrier is the largest rise in free energy along the path, from the separate reactants, their complex, or any intermediate that is reached before that rise's top. B3LYP-D4, with estimated thermal terms, judges which minima off the path are so reached. But where such a minimum seemed deep enough to raise the barrier, and its way in lay within about 30 kJ/mol of that top, ωB97M-V at 25 °C settles it for all methods. Every method's barrier is along the path that is lowest by ωB97M-V, which needn't be its own lowest. Rates are Eyring's, with no tunnelling or recrossing. The continuum is that of pure water at 25 °C at every temperature, which is a rough stand-in for a hot or concentrated bath, and its own entropy is counted in the energy. Bringing molecules together costs a gas's entropy here, so a barrier from the separate reactants probably grows too fast with temperature, by roughly 15 kJ/mol in 100 K, and these rates give no reliable activation energy."}, "known_errors": "These calculations missed their check against measurements, in every method. On 31 measured rates of molecules in water, ωB97M-V's barriers are 13 kJ/mol (17%) off on average, which is over a hundredfold in rate. It orders 49 of 53 clearly different pairs of molecules' rates rightly, but its differences are about as far off as the measured ones are large. Against 19 etch rates of Si, Ge and their compounds, each taken as one site's barrier, it's 27 kJ/mol (30%) off, and orders only 16 of 21 clear pairs rightly, so it doesn't predict selectivities. Its 22 activation energies are 30 kJ/mol (51%) too low on average. No molecule tested an oxidation, fluoride's attack on Si, or any bond of Si or Ge but Si–O, and nothing tested HfO₂, ZrO₂, a low-k film or any III–V compound but AlN. For metals, ωB97M-V's barriers are 15 kJ/mol (29%) too low on average for eight exchanges on dissolved Al and Ga. Against nine etch rates of metals' oxides they are 44 (54%) too low, and order only 8 of 14 clear pairs rightly. In our own tests, three new searches in place of the one, with an earlier and less thorough way of following them up, moved 102 barriers by 4 kJ/mol (6%) on average, 13 of them by over 10, and by at most 26. Converging and vibrating the structures again in a triple-zeta basis on every atom moved 21 smaller cases' barriers by 1.2 kJ/mol (1.4%) on average, and by at most 4. The forces leave out the grid's response. Adding it, on a finer grid, moved 34 structures' free energies by 0.3 kJ/mol on average (0.4% of a typical barrier), and by at most 3.", "separate_reactants": {"about": "The zero of every level is the cluster alone at 1 mol/L, and the etchant together with its waters at 1 mol/L, each in the continuum. Its metal has taken up no more water there, so the other levels include any that it then binds.", "cluster": {"centre": "Zr6", "centre's_charge": 1.89, "centre's_neighbours": [{"atoms": "Zr6–O5", "group": "O(Zr), which leaves", "length_ang": 1.962, "bond_order": 0.92, "charge": -0.83, "hydrogen_bonds_accepted": 0}, {"atoms": "Zr6–O7", "group": "OH", "length_ang": 1.972, "bond_order": 0.91, "charge": -0.87, "hydrogen_bonds_accepted": 0, "angle_from_the_leaving_atom": 101}, {"atoms": "Zr6–O8", "group": "OH", "length_ang": 1.987, "bond_order": 0.87, "charge": -0.87, "hydrogen_bonds_accepted": 0, "angle_from_the_leaving_atom": 110}, {"atoms": "Zr6–F9", "group": "F", "length_ang": 1.979, "bond_order": 0.69, "charge": -0.58, "hydrogen_bonds_accepted": 0, "angle_from_the_leaving_atom": 112}], "highest_filled_eV": -11.0, "lowest_empty_eV": 0.505, "imaginary_modes_counted_as_real_per_cm": ["44i"]}, "etchant_with_its_waters": {"molecules": "H₃PO₄ + 3 H₂O", "highest_filled_eV": -11.023, "imaginary_modes_counted_as_real_per_cm": ["14i"]}}, "mechanism": "binding first: the metal takes a new group, beside its waters or in place of one, and the bond breaks afterwards", "lowest_path_found": [{"point": "the reactants' complex", "molecules": "Zr₂H₁₂O₉F⁺ + H₂PO₄⁻", "free_energy_at_25_C_kJ_per_mol": {"ωB97M-V": -91.6, "PBE0-D3(BJ)": -78.4, "r²SCAN-D4": -92.6, "LC-ωPBE-D3(BJ)": -91.5, "ωB97M-V in C-PCM": -121.0}, "energy_without_thermal_terms_by_ωB97M-V_kJ_per_mol": -173.9, "centre": "Zr6", "centre's_charge": 1.83, "centre's_neighbours": [{"atoms": "Zr6–O5", "group": "O(Zr), which leaves", "length_ang": 1.981, "bond_order": 0.86, "charge": -0.81, "hydrogen_bonds_accepted": 0}, {"atoms": "Zr6–O7", "group": "OH", "length_ang": 1.98, "bond_order": 0.88, "charge": -0.88, "hydrogen_bonds_accepted": 0, "angle_from_the_leaving_atom": 112}, {"atoms": "Zr6–O8", "group": "OH₂", "length_ang": 2.302, "bond_order": 0.32, "charge": -0.73, "hydrogen_bonds_accepted": 0, "angle_from_the_leaving_atom": 84}, {"atoms": "Zr6–F9", "group": "F", "length_ang": 1.996, "bond_order": 0.67, "charge": -0.59, "hydrogen_bonds_accepted": 0, "angle_from_the_leaving_atom": 127}, {"atoms": "Zr6–O16", "group": "OH", "length_ang": 2.058, "bond_order": 0.69, "charge": -0.84, "hydrogen_bonds_accepted": 1, "angle_from_the_leaving_atom": 95}]}, {"point": "saddle 1", "what": "Between the two ends of its descents, Zr6–O14 forms.", "unstable_mode_per_cm": "89i", "that_mode_mostly_changes": ["Zr6–O14"], "free_energy_at_25_C_kJ_per_mol": {"ωB97M-V": -91.4, "PBE0-D3(BJ)": -74.7, "r²SCAN-D4": -92.4, "LC-ωPBE-D3(BJ)": -89.4, "ωB97M-V in C-PCM": -127.4}, "energy_without_thermal_terms_by_ωB97M-V_kJ_per_mol": -173.5, "centre": "Zr6", "centre's_charge": 1.81, "centre's_neighbours": [{"atoms": "Zr6–O5", "group": "O(Zr), which leaves", "length_ang": 1.98, "bond_order": 0.86, "charge": -0.81, "hydrogen_bonds_accepted": 0}, {"atoms": "Zr6–O4", "group": "OH₂", "length_ang": 2.318, "bond_order": 0.31, "charge": -0.73, "hydrogen_bonds_accepted": 0, "angle_from_the_leaving_atom": 84}, {"atoms": "Zr6–O7", "group": "OH", "length_ang": 2.004, "bond_order": 0.82, "charge": -0.89, "hydrogen_bonds_accepted": 0, "angle_from_the_leaving_atom": 122}, {"atoms": "Zr6–F9", "group": "F", "length_ang": 1.988, "bond_order": 0.69, "charge": -0.58, "hydrogen_bonds_accepted": 0, "angle_from_the_leaving_atom": 120}, {"atoms": "Zr6–O14", "group": "O(P)", "length_ang": 3.046, "bond_order": 0.07, "charge": -1.03, "hydrogen_bonds_accepted": 1, "angle_from_the_leaving_atom": 73}, {"atoms": "Zr6–O17", "group": "OH", "length_ang": 2.052, "bond_order": 0.7, "charge": -0.82, "hydrogen_bonds_accepted": 1, "angle_from_the_leaving_atom": 98}]}, {"point": "intermediate 1", "what": "an intermediate with the bond whole, and a new group other than water on the metal", "molecules": "Zr₂H₁₄PO₁₃F", "free_energy_at_25_C_kJ_per_mol": {"ωB97M-V": -133.0, "PBE0-D3(BJ)": -107.1, "r²SCAN-D4": -126.6, "LC-ωPBE-D3(BJ)": -130.1, "ωB97M-V in C-PCM": -170.4}, "energy_without_thermal_terms_by_ωB97M-V_kJ_per_mol": -216.5, "centre": "Zr6", "centre's_charge": 1.75, "centre's_neighbours": [{"atoms": "Zr6–O5", "group": "O(Zr), which leaves", "length_ang": 1.973, "bond_order": 0.92, "charge": -0.8, "hydrogen_bonds_accepted": 0}, {"atoms": "Zr6–O7", "group": "OH₂", "length_ang": 2.349, "bond_order": 0.28, "charge": -0.73, "hydrogen_bonds_accepted": 0, "angle_from_the_leaving_atom": 83}, {"atoms": "Zr6–O8", "group": "OH₂", "length_ang": 2.36, "bond_order": 0.27, "charge": -0.71, "hydrogen_bonds_accepted": 0, "angle_from_the_leaving_atom": 162}, {"atoms": "Zr6–F9", "group": "F", "length_ang": 2.001, "bond_order": 0.66, "charge": -0.59, "hydrogen_bonds_accepted": 0, "angle_from_the_leaving_atom": 101}, {"atoms": "Zr6–O10", "group": "O(P)", "length_ang": 2.111, "bond_order": 0.54, "charge": -0.97, "hydrogen_bonds_accepted": 0, "angle_from_the_leaving_atom": 96}, {"atoms": "Zr6–O16", "group": "OH", "length_ang": 1.996, "bond_order": 0.88, "charge": -0.85, "hydrogen_bonds_accepted": 0, "angle_from_the_leaving_atom": 103}]}, {"point": "saddle 2", "what": "Between the two ends of its descents, H31 moves from O13 to O5.", "unstable_mode_per_cm": "901i", "that_mode_mostly_changes": ["O5–H31", "O13–H31"], "free_energy_at_25_C_kJ_per_mol": {"ωB97M-V": -114.6, "PBE0-D3(BJ)": -93.5, "r²SCAN-D4": -115.0, "LC-ωPBE-D3(BJ)": -114.1, "ωB97M-V in C-PCM": -151.9}, "energy_without_thermal_terms_by_ωB97M-V_kJ_per_mol": -196.3, "centre": "Zr6", "centre's_charge": 1.78, "centre's_neighbours": [{"atoms": "Zr6–O5", "group": "O(Zr), which leaves", "length_ang": 2.106, "bond_order": 0.59, "charge": -0.84, "hydrogen_bonds_accepted": 1}, {"atoms": "Zr6–O8", "group": "OH", "length_ang": 1.987, "bond_order": 0.91, "charge": -0.83, "hydrogen_bonds_accepted": 0, "angle_from_the_leaving_atom": 161}, {"atoms": "Zr6–F9", "group": "F", "length_ang": 1.979, "bond_order": 0.71, "charge": -0.56, "hydrogen_bonds_accepted": 0, "angle_from_the_leaving_atom": 99}, {"atoms": "Zr6–O10", "group": "O(P)", "length_ang": 2.094, "bond_order": 0.61, "charge": -0.96, "hydrogen_bonds_accepted": 0, "angle_from_the_leaving_atom": 85}, {"atoms": "Zr6–O16", "group": "OH₂", "length_ang": 2.329, "bond_order": 0.3, "charge": -0.72, "hydrogen_bonds_accepted": 1, "angle_from_the_leaving_atom": 79}, {"atoms": "Zr6–O17", "group": "OH₂", "length_ang": 2.226, "bond_order": 0.39, "charge": -0.71, "hydrogen_bonds_accepted": 0, "angle_from_the_leaving_atom": 84}], "other_changing_bonds": [{"atoms": "O5–H31", "length_ang": 1.26, "bond_order": 0.36}, {"atoms": "O13–H31", "length_ang": 1.175, "bond_order": 0.45}]}, {"point": "intermediate 2", "what": "an intermediate with the bond whole, and a new group other than water on the metal", "molecules": "Zr₂H₁₄PO₁₃F", "free_energy_at_25_C_kJ_per_mol": {"ωB97M-V": -124.9, "PBE0-D3(BJ)": -96.7, "r²SCAN-D4": -116.2, "LC-ωPBE-D3(BJ)": -123.6, "ωB97M-V in C-PCM": -153.4}, "energy_without_thermal_terms_by_ωB97M-V_kJ_per_mol": -220.5, "centre": "Zr6", "centre's_charge": 1.79, "centre's_neighbours": [{"atoms": "Zr6–O5", "group": "OH(Zr), which leaves", "length_ang": 2.206, "bond_order": 0.43, "charge": -0.83, "hydrogen_bonds_accepted": 0}, {"atoms": "Zr6–O7", "group": "OH₂", "length_ang": 2.298, "bond_order": 0.32, "charge": -0.73, "hydrogen_bonds_accepted": 0, "angle_from_the_leaving_atom": 86}, {"atoms": "Zr6–O8", "group": "OH", "length_ang": 1.967, "bond_order": 0.96, "charge": -0.81, "hydrogen_bonds_accepted": 0, "angle_from_the_leaving_atom": 168}, {"atoms": "Zr6–F9", "group": "F", "length_ang": 1.98, "bond_order": 0.71, "charge": -0.56, "hydrogen_bonds_accepted": 0, "angle_from_the_leaving_atom": 93}, {"atoms": "Zr6–O10", "group": "O(P)", "length_ang": 2.048, "bond_order": 0.7, "charge": -0.94, "hydrogen_bonds_accepted": 0, "angle_from_the_leaving_atom": 83}, {"atoms": "Zr6–O15", "group": "OH₂", "length_ang": 2.242, "bond_order": 0.38, "charge": -0.72, "hydrogen_bonds_accepted": 0, "angle_from_the_leaving_atom": 77}]}, {"point": "saddle 3", "what": "Between the two ends of its descents, Zr6–O5 breaks.", "unstable_mode_per_cm": "83i", "that_mode_mostly_changes": ["O5–Zr6"], "free_energy_at_25_C_kJ_per_mol": {"ωB97M-V": -89.7, "PBE0-D3(BJ)": -70.4, "r²SCAN-D4": -88.2, "LC-ωPBE-D3(BJ)": -91.5, "ωB97M-V in C-PCM": -113.1}, "energy_without_thermal_terms_by_ωB97M-V_kJ_per_mol": -170.1, "centre": "Zr6", "centre's_charge": 1.82, "centre's_neighbours": [{"atoms": "Zr6–O5", "group": "OH(Zr), which leaves", "length_ang": 3.25, "bond_order": 0.04, "charge": -0.79, "hydrogen_bonds_accepted": 1}, {"atoms": "Zr6–O1", "group": "OH", "length_ang": 2.087, "bond_order": 0.62, "charge": -0.86, "hydrogen_bonds_accepted": 1, "angle_from_the_leaving_atom": 94}, {"atoms": "Zr6–O7", "group": "OH", "length_ang": 1.98, "bond_order": 0.92, "charge": -0.83, "hydrogen_bonds_accepted": 0, "angle_from_the_leaving_atom": 167}, {"atoms": "Zr6–O8", "group": "OH", "length_ang": 2.074, "bond_order": 0.64, "charge": -0.85, "hydrogen_bonds_accepted": 1, "angle_from_the_leaving_atom": 70}, {"atoms": "Zr6–F9", "group": "F", "length_ang": 2.013, "bond_order": 0.64, "charge": -0.6, "hydrogen_bonds_accepted": 0, "angle_from_the_leaving_atom": 72}, {"atoms": "Zr6–O14", "group": "O(P)", "length_ang": 2.077, "bond_order": 0.6, "charge": -0.96, "hydrogen_bonds_accepted": 0, "angle_from_the_leaving_atom": 72}]}, {"point": "the products' complex", "molecules": "ZrH₅PO₇F⁻ + ZrH₉O₆⁺", "free_energy_at_25_C_kJ_per_mol": {"ωB97M-V": -115.9, "PBE0-D3(BJ)": -93.4, "r²SCAN-D4": -109.1, "LC-ωPBE-D3(BJ)": -116.7, "ωB97M-V in C-PCM": -148.7}, "energy_without_thermal_terms_by_ωB97M-V_kJ_per_mol": -195.5, "centre": "Zr6", "centre's_charge": 1.78, "centre's_neighbours": [{"atoms": "Zr6–O5", "group": "OH(Zr), which leaves", "length_ang": 4.172, "bond_order": 0, "charge": -0.8, "hydrogen_bonds_accepted": 2}, {"atoms": "Zr6–O7", "group": "OH", "length_ang": 2.056, "bond_order": 0.69, "charge": -0.83, "hydrogen_bonds_accepted": 1}, {"atoms": "Zr6–O8", "group": "OH₂", "length_ang": 2.317, "bond_order": 0.3, "charge": -0.73, "hydrogen_bonds_accepted": 0}, {"atoms": "Zr6–F9", "group": "F", "length_ang": 1.99, "bond_order": 0.69, "charge": -0.58, "hydrogen_bonds_accepted": 0}, {"atoms": "Zr6–O10", "group": "O(P)", "length_ang": 2.242, "bond_order": 0.39, "charge": -0.98, "hydrogen_bonds_accepted": 1}, {"atoms": "Zr6–O14", "group": "O(P)", "length_ang": 2.172, "bond_order": 0.5, "charge": -1.01, "hydrogen_bonds_accepted": 0}, {"atoms": "Zr6–O15", "group": "OH", "length_ang": 1.971, "bond_order": 0.94, "charge": -0.82, "hydrogen_bonds_accepted": 0}]}], "barrier": {"at_25_C_kJ_per_mol": {"ωB97M-V": 49.5, "PBE0-D3(BJ)": 44.6, "r²SCAN-D4": 43.3, "LC-ωPBE-D3(BJ)": 47.6, "ωB97M-V in C-PCM": 65.7}, "range_over_the_methods_kJ_per_mol": 22.4, "that_range_as_percent_of_ωB97M-V's_barrier": 45, "by_ωB97M-V_it_runs": "from intermediate 4, a side well that is reached more easily than that top, to saddle 3", "its_parts_by_ωB97M-V_kJ_per_mol": {"energy_in_a_vacuum": 191.4, "the_continuum": -136.2, "zero_point_energy": -7.1, "thermal_enthalpy": -1.6, "minus_T_times_entropy": 2.9}, "the_same_rise_by_the_structures'_B3LYP-D4_kJ_per_mol": 28.8, "the_same_rise_in_repeats_kJ_per_mol": {"ωB97M-V/def2-QZVPPD": 51.2, "ωB97M-V by Psi4": 49.0}}, "rates": [{"celsius": 25, "barrier_by_ωB97M-V_kJ_per_mol": 49.5, "log10_of_the_rate_per_second_with_1_mol_per_L_of_etchant": {"ωB97M-V": 4.1, "PBE0-D3(BJ)": 5.0, "r²SCAN-D4": 5.2, "LC-ωPBE-D3(BJ)": 4.4, "ωB97M-V in C-PCM": 1.3}}, {"celsius": 80, "barrier_by_ωB97M-V_kJ_per_mol": 50.0, "log10_of_the_rate_per_second_with_1_mol_per_L_of_etchant": {"ωB97M-V": 5.5, "PBE0-D3(BJ)": 6.2, "r²SCAN-D4": 6.4, "LC-ωPBE-D3(BJ)": 5.7, "ωB97M-V in C-PCM": 3.1}}, {"celsius": 160, "barrier_by_ωB97M-V_kJ_per_mol": 50.9, "log10_of_the_rate_per_second_with_1_mol_per_L_of_etchant": {"ωB97M-V": 6.8, "PBE0-D3(BJ)": 7.4, "r²SCAN-D4": 7.6, "LC-ωPBE-D3(BJ)": 7.0, "ωB97M-V in C-PCM": 4.9}}], "other_minima": [{"point": "intermediate 3", "what": "an intermediate with the bond whole, and a new group other than water on the metal", "molecules": "Zr₂H₁₂PO₁₂F + H₂O", "free_energy_at_25_C_kJ_per_mol": {"ωB97M-V": -136.1, "PBE0-D3(BJ)": -114.2, "r²SCAN-D4": -131.1, "LC-ωPBE-D3(BJ)": -133.2, "ωB97M-V in C-PCM": -172.0}, "energy_without_thermal_terms_by_ωB97M-V_kJ_per_mol": -231.5, "centre": "Zr6", "centre's_charge": 1.76, "centre's_neighbours": [{"atoms": "Zr6–O5", "group": "O(Zr), which leaves", "length_ang": 1.987, "bond_order": 0.88, "charge": -0.79, "hydrogen_bonds_accepted": 0}, {"atoms": "Zr6–O8", "group": "OH₂", "length_ang": 2.307, "bond_order": 0.31, "charge": -0.73, "hydrogen_bonds_accepted": 0, "angle_from_the_leaving_atom": 174}, {"atoms": "Zr6–F9", "group": "F", "length_ang": 1.987, "bond_order": 0.69, "charge": -0.57, "hydrogen_bonds_accepted": 0, "angle_from_the_leaving_atom": 100}, {"atoms": "Zr6–O10", "group": "O(P)", "length_ang": 2.185, "bond_order": 0.48, "charge": -1.01, "hydrogen_bonds_accepted": 0, "angle_from_the_leaving_atom": 93}, {"atoms": "Zr6–O13", "group": "O(P)", "length_ang": 2.248, "bond_order": 0.39, "charge": -0.99, "hydrogen_bonds_accepted": 1, "angle_from_the_leaving_atom": 93}, {"atoms": "Zr6–O16", "group": "OH", "length_ang": 2.047, "bond_order": 0.72, "charge": -0.84, "hydrogen_bonds_accepted": 1, "angle_from_the_leaving_atom": 90}]}, {"point": "intermediate 4", "what": "an intermediate with the bond whole, and a new group other than water on the metal", "molecules": "Zr₂H₁₂PO₁₂F + H₂O", "free_energy_at_25_C_kJ_per_mol": {"ωB97M-V": -139.1, "PBE0-D3(BJ)": -115.0, "r²SCAN-D4": -131.6, "LC-ωPBE-D3(BJ)": -139.1, "ωB97M-V in C-PCM": -178.9}, "energy_without_thermal_terms_by_ωB97M-V_kJ_per_mol": -225.3, "centre": "Zr6", "centre's_charge": 1.77, "centre's_neighbours": [{"atoms": "Zr6–O5", "group": "OH(Zr), which leaves", "length_ang": 2.175, "bond_order": 0.45, "charge": -0.82, "hydrogen_bonds_accepted": 0}, {"atoms": "Zr6–O7", "group": "OH", "length_ang": 2.057, "bond_order": 0.69, "charge": -0.83, "hydrogen_bonds_accepted": 1, "angle_from_the_leaving_atom": 83}, {"atoms": "Zr6–O8", "group": "OH", "length_ang": 1.98, "bond_order": 0.92, "charge": -0.83, "hydrogen_bonds_accepted": 0, "angle_from_the_leaving_atom": 94}, {"atoms": "Zr6–F9", "group": "F", "length_ang": 2.029, "bond_order": 0.6, "charge": -0.57, "hydrogen_bonds_accepted": 1, "angle_from_the_leaving_atom": 169}, {"atoms": "Zr6–O10", "group": "O(P)", "length_ang": 2.225, "bond_order": 0.44, "charge": -1.02, "hydrogen_bonds_accepted": 0, "angle_from_the_leaving_atom": 84}, {"atoms": "Zr6–O14", "group": "O(P)", "length_ang": 2.237, "bond_order": 0.39, "charge": -0.98, "hydrogen_bonds_accepted": 1, "angle_from_the_leaving_atom": 84}]}], "ways_into_side_wells": [{"from": "intermediate 1", "to": "intermediate 3", "point": "saddle 4", "what": "Between the two ends of its descents, Zr6–O13 forms.", "unstable_mode_per_cm": "113i", "that_mode_mostly_changes": ["Zr6–O13"], "free_energy_at_25_C_kJ_per_mol": {"ωB97M-V": -119.6, "PBE0-D3(BJ)": -89.6, "r²SCAN-D4": -110.2, "LC-ωPBE-D3(BJ)": -113.8, "ωB97M-V in C-PCM": -162.5}, "energy_without_thermal_terms_by_ωB97M-V_kJ_per_mol": -200.0, "centre": "Zr6", "centre's_charge": 1.74, "centre's_neighbours": [{"atoms": "Zr6–O5", "group": "O(Zr), which leaves", "length_ang": 1.966, "bond_order": 0.91, "charge": -0.79, "hydrogen_bonds_accepted": 0}, {"atoms": "Zr6–O7", "group": "OH", "length_ang": 2.016, "bond_order": 0.82, "charge": -0.88, "hydrogen_bonds_accepted": 0, "angle_from_the_leaving_atom": 104}, {"atoms": "Zr6–O8", "group": "OH₂", "length_ang": 2.383, "bond_order": 0.25, "charge": -0.72, "hydrogen_bonds_accepted": 0, "angle_from_the_leaving_atom": 168}, {"atoms": "Zr6–F9", "group": "F", "length_ang": 1.998, "bond_order": 0.67, "charge": -0.58, "hydrogen_bonds_accepted": 0, "angle_from_the_leaving_atom": 98}, {"atoms": "Zr6–O10", "group": "O(P)", "length_ang": 2.139, "bond_order": 0.52, "charge": -1.0, "hydrogen_bonds_accepted": 0, "angle_from_the_leaving_atom": 100}, {"atoms": "Zr6–O13", "group": "O(P)", "length_ang": 2.834, "bond_order": 0.12, "charge": -1.04, "hydrogen_bonds_accepted": 1, "angle_from_the_leaving_atom": 80}, {"atoms": "Zr6–O16", "group": "OH₂", "length_ang": 2.388, "bond_order": 0.26, "charge": -0.71, "hydrogen_bonds_accepted": 0, "angle_from_the_leaving_atom": 88}]}, {"from": "intermediate 2", "to": "intermediate 4", "point": "saddle 5", "what": "Between the two ends of its descents, Zr6–O14 forms.", "unstable_mode_per_cm": "92i", "that_mode_mostly_changes": ["Zr6–O14"], "free_energy_at_25_C_kJ_per_mol": {"ωB97M-V": -110.2, "PBE0-D3(BJ)": -89.6, "r²SCAN-D4": -107.4, "LC-ωPBE-D3(BJ)": -110.9, "ωB97M-V in C-PCM": -141.1}, "energy_without_thermal_terms_by_ωB97M-V_kJ_per_mol": -197.6, "centre": "Zr6", "centre's_charge": 1.85, "centre's_neighbours": [{"atoms": "Zr6–O5", "group": "OH(Zr), which leaves", "length_ang": 2.1, "bond_order": 0.57, "charge": -0.82, "hydrogen_bonds_accepted": 0}, {"atoms": "Zr6–O7", "group": "OH₂", "length_ang": 2.209, "bond_order": 0.41, "charge": -0.72, "hydrogen_bonds_accepted": 0, "angle_from_the_leaving_atom": 80}, {"atoms": "Zr6–O8", "group": "OH", "length_ang": 1.948, "bond_order": 1.0, "charge": -0.79, "hydrogen_bonds_accepted": 0, "angle_from_the_leaving_atom": 104}, {"atoms": "Zr6–F9", "group": "F", "length_ang": 1.977, "bond_order": 0.71, "charge": -0.56, "hydrogen_bonds_accepted": 0, "angle_from_the_leaving_atom": 146}, {"atoms": "Zr6–O10", "group": "O(P)", "length_ang": 2.073, "bond_order": 0.64, "charge": -0.95, "hydrogen_bonds_accepted": 0, "angle_from_the_leaving_atom": 88}, {"atoms": "Zr6–O14", "group": "O(P)", "length_ang": 2.968, "bond_order": 0.08, "charge": -1.05, "hydrogen_bonds_accepted": 1, "angle_from_the_leaving_atom": 78}]}], "net_reaction": {"about": "That bond's reaction with the neutral reagent, between separate molecules in the continuum with no explicit water, each at 1 mol/L but for water, which is pure. Against eight measured equilibria, ωB97M-V's net reactions are 28 kJ/mol (109%) too favourable for the four in which HF replaces a borate's OH, and 6 (47%) off on average for the rest.", "smiles": "O=P(O)(O)O + [OH][Zr]([OH])([OH])[O][Zr]([OH])([OH])[F] >> O=P(O)(O)[O][Zr]([OH])([OH])[F] + [OH][Zr]([OH])([OH])[OH]", "free_energy_at_25_C_kJ_per_mol": {"ωB97M-V": -12.9, "PBE0-D3(BJ)": -11.9, "r²SCAN-D4": -9.2, "LC-ωPBE-D3(BJ)": -16.3, "CCSD(T)": -6.8, "ωB97M-V in C-PCM": -1.6}, "energy_without_thermal_terms_by_ωB97M-V_kJ_per_mol": -7.0}, "other_saddles_or_held_points": {"about": "These are the structures' own B3LYP-D4 energies, with no thermal terms, above the reactants' complex. None is on the paths above.", "list": [{"between": ["intermediate 4", "a side reaction's product"], "is_a_saddle": true, "energy_kJ_per_mol": -14.4, "changing_bonds_ang": ["Zr–O 2.96"]}, {"between": ["intermediate 2", "an intermediate with the bond whole, and a new group other than water on the metal"], "is_a_saddle": true, "energy_kJ_per_mol": -9.4, "changing_bonds_ang": ["O–H 1.21", "O–H 1.21"]}, {"between": ["the products' complex", "an intermediate with the bond whole, and a new group other than water on the metal"], "is_a_saddle": true, "energy_kJ_per_mol": 8.0, "changing_bonds_ang": ["O–Zr 3.02"]}, {"between": ["intermediate 1", "an intermediate with the bond whole, and a new group other than water on the metal"], "is_a_saddle": true, "energy_kJ_per_mol": 8.9, "changing_bonds_ang": ["O–H 1.55", "O–H 1.19", "O–H 1.23", "O–H 1.03"]}, {"between": ["the products' complex", "intermediate 4"], "is_a_saddle": true, "energy_kJ_per_mol": 15.8, "changing_bonds_ang": ["O–Zr 3.21"]}, {"between": ["intermediate 2", "an intermediate with the bond whole, and a new group other than water on the metal"], "is_a_saddle": true, "energy_kJ_per_mol": 26.7, "changing_bonds_ang": ["O–H 1.21", "O–H 1.21"]}, {"between": ["the reactants' complex", "an intermediate with the bond whole, and a new group other than water on the metal"], "is_a_saddle": false, "energy_kJ_per_mol": 31.1, "changing_bonds_ang": ["Zr–O 3.79"]}, {"between": ["the reactants' complex", "an intermediate with the bond whole, and a new group other than water on the metal"], "is_a_saddle": true, "energy_kJ_per_mol": 46.0, "changing_bonds_ang": ["Zr–O 3.25"]}, {"between": ["the reactants' complex", "intermediate 2"], "is_a_saddle": true, "energy_kJ_per_mol": 50.0, "changing_bonds_ang": ["Zr–O 3.17"]}]}, "starts_in_the_search": 9788, "series": ["M(OH)₂F–OM(OH)₃, in which what changes is the element M", "Zr(OH)₂F–OZr(OH)₃ with each etchant"], "structures_ang": {"the separate cluster": ["O -1.577 0.491 2.424", "Zr -0.079 -0.355 1.436", "O 1.293 -1.060 2.689", "O -0.789 -1.814 0.250", "O 0.765 0.871 0.144", "Zr 0.902 0.878 -1.814", "O 0.006 -0.820 -2.263", "O -0.091 2.435 -2.547", "F 2.786 0.893 -2.419", "H -2.021 1.339 2.286", "H 1.178 -1.273 3.626", "H -0.999 -2.724 0.506", "H -0.352 -1.340 -1.506", "H -1.022 2.478 -2.811"], "the reactants' complex": ["O 0.416 -0.359 1.695", "Zr -1.195 1.106 0.987", "O -2.496 -0.294 1.701", "O -2.364 2.713 0.902", "O -1.201 0.469 -0.867", "Zr -1.184 -1.238 -1.872", "O 0.048 -2.554 -1.051", "O -2.834 -1.840 -0.384", "F -2.540 -1.881 -3.187", "O 2.449 1.362 -0.932", "P 2.800 -0.093 -1.087", "O 2.169 -1.048 -0.097", "O 4.400 -0.171 -0.973", "O 2.551 -0.590 -2.570", "O 0.681 2.285 0.651", "O 0.089 -0.574 -3.346", "O -0.794 1.775 3.209", "H 0.015 -0.811 -4.281", "H -2.595 -0.628 2.603", "H -0.896 2.712 3.441", "H 0.875 -2.161 -0.683", "H -2.767 -1.357 0.500", "H -2.697 3.362 1.536", "H 0.072 -1.201 2.032", "H -3.009 -2.775 -0.198", "H 4.756 -1.075 -0.963", "H 1.133 2.661 1.422", "H 1.576 -0.574 -2.885", "H 1.125 -0.596 1.014", "H 0.018 1.474 3.650", "H 1.402 1.902 0.034"], "saddle 1": ["O -1.211 -2.539 -1.379", "Zr 0.361 -1.249 -1.377", "O 0.766 -1.121 -3.322", "O -3.169 -1.092 -0.392", "O -0.729 0.340 -1.015", "Zr -2.213 0.950 0.145", "O -2.385 0.347 2.048", "O 1.653 -3.190 -1.136", "F -3.933 1.515 -0.678", "O 2.569 1.545 0.734", "P 1.412 2.014 1.572", "O 2.085 2.493 2.955", "O 0.767 3.331 0.978", "O 0.314 1.009 1.845", "O 0.613 -1.349 0.870", "O 2.386 -0.283 -1.075", "O -1.656 2.916 0.327", "H -1.241 -3.504 -1.427", "H 1.499 -0.794 -3.860", "H -3.938 -1.081 -0.982", "H -1.551 0.460 2.537", "H -2.509 -1.743 -0.784", "H 2.460 0.435 -0.359", "H 1.308 -3.905 -0.576", "H -0.222 3.220 0.712", "H 1.448 2.834 3.604", "H 1.398 -1.780 1.241", "H 0.524 -0.441 1.318", "H 2.833 0.054 -1.866", "H -2.226 3.692 0.234", "H 2.587 -3.084 -0.889"], "intermediate 1": ["O 0.959 -1.763 1.687", "Zr -0.517 -0.339 1.739", "O -1.784 -1.147 3.065", "O -1.944 1.501 2.004", "O -1.292 -0.817 -0.020", "Zr -1.100 -0.580 -1.969", "O -0.647 1.643 -1.361", "O -0.623 0.370 -4.076", "F -2.926 0.076 -2.457", "O 1.005 -0.746 -2.005", "P 2.420 -0.790 -1.402", "O 2.469 -1.992 -0.372", "O 2.628 0.542 -0.564", "O 3.520 -0.937 -2.392", "O 0.623 1.249 0.927", "O -1.374 -2.432 -2.661", "O 0.506 0.476 3.704", "H -1.924 2.166 1.297", "H -2.168 -0.832 3.894", "H -2.881 1.326 2.186", "H -0.127 2.170 -1.986", "H 0.296 0.637 -4.244", "H -0.139 1.637 -0.495", "H 1.854 -1.906 0.446", "H -1.180 1.086 -4.422", "H 1.854 0.813 0.039", "H 0.831 2.045 1.435", "H -0.815 -3.221 -2.679", "H 1.430 -2.045 2.485", "H 1.066 1.269 3.678", "H -0.018 0.541 4.519"], "saddle 2": ["O -1.247 -0.616 -3.536", "Zr 0.139 -0.363 -1.688", "O 0.785 -2.305 -1.593", "O 1.373 0.312 -3.110", "O 1.042 0.218 0.046", "Zr 1.197 -0.584 1.988", "O -0.772 1.827 -1.721", "O 0.720 -1.531 3.668", "F 3.167 -0.592 2.174", "O 0.942 1.390 2.638", "P 0.255 2.624 1.985", "O -1.317 2.303 2.052", "O 0.675 2.578 0.478", "O 0.502 3.934 2.636", "O -1.662 -0.800 -0.764", "O -1.115 -0.499 1.720", "O 1.188 -2.545 0.935", "H -1.656 -1.050 2.306", "H 1.515 -2.631 -2.140", "H 1.281 0.708 -3.986", "H -0.434 2.342 -0.951", "H -0.034 -1.964 4.089", "H -0.539 2.348 -2.506", "H -1.486 1.339 1.921", "H -1.063 -0.155 -4.370", "H -2.550 -0.553 -1.056", "H 1.044 -2.570 -0.074", "H -1.435 -0.650 0.759", "H -2.212 -0.650 -3.441", "H 0.770 -3.325 1.329", "H 0.928 1.461 0.214"], "intermediate 2": ["O 0.352 0.501 2.692", "Zr 1.545 0.499 0.726", "O 1.157 -1.519 0.585", "O 3.172 0.519 1.812", "O -0.428 0.880 -0.058", "Zr -1.551 0.068 -1.774", "O -0.062 -1.683 -1.719", "O -2.169 -0.778 -3.439", "F -2.700 1.675 -1.900", "O -2.578 -0.913 -0.298", "P -2.513 -1.225 1.251", "O -3.770 -1.882 1.723", "O -1.328 -2.302 1.412", "O -2.097 0.057 1.970", "O 0.208 1.057 -2.749", "O 2.241 0.836 -1.158", "O 1.474 2.786 1.088", "H 0.691 -0.077 3.393", "H 1.807 -2.185 0.855", "H 3.732 0.752 2.561", "H 0.458 -1.752 -0.863", "H -2.015 -1.400 -4.160", "H 1.073 1.012 -2.212", "H -0.622 0.265 2.551", "H -0.445 -2.557 -1.890", "H 0.418 0.798 -3.660", "H -0.425 -1.980 1.142", "H -1.088 0.881 0.677", "H 3.065 1.293 -1.376", "H 0.646 3.241 0.865", "H 1.750 3.132 1.952"], "saddle 3": ["O 0.600 2.191 -1.094", "Zr 0.444 -0.843 1.539", "O -0.329 1.200 2.046", "O 1.358 -2.303 0.447", "O -1.291 -0.930 0.493", "Zr -1.306 1.533 -1.628", "O -1.734 2.907 -2.988", "O -1.862 2.203 0.255", "F -3.088 0.603 -1.739", "O 1.171 -2.060 -2.130", "P -0.251 -1.622 -2.674", "O -0.428 -2.109 -4.066", "O -1.325 -2.266 -1.705", "O -0.359 -0.090 -2.513", "O 2.136 -0.154 2.929", "O -0.071 -1.864 3.144", "O 1.781 0.399 0.241", "H 1.272 -3.232 0.708", "H -0.949 1.648 1.361", "H 1.255 -2.144 -1.118", "H -2.791 2.117 0.515", "H 0.283 1.874 2.380", "H 2.950 0.241 2.577", "H 0.703 3.031 -0.623", "H -1.107 3.564 -3.327", "H 2.368 -0.626 3.744", "H -1.384 -1.778 -0.813", "H -2.101 -0.451 0.717", "H 0.338 -2.107 3.986", "H 2.381 -0.080 -0.351", "H 1.335 1.150 -0.314"], "the products' complex": ["O 2.444 -0.460 2.810", "Zr 0.602 -1.311 1.709", "O 0.115 0.877 1.869", "O 1.592 -3.003 1.808", "O -0.839 -1.776 0.297", "Zr -1.319 1.795 -1.806", "O -0.342 2.437 -0.116", "O -2.279 0.382 -0.241", "F -3.145 2.587 -1.799", "O 0.380 0.359 -2.091", "P -0.368 -0.621 -3.060", "O 0.265 -0.873 -4.383", "O -0.512 -2.011 -2.302", "O -1.751 0.105 -3.102", "O -0.569 3.092 -3.086", "O -0.506 -1.497 3.343", "O 1.711 -0.463 -0.053", "H 3.305 -0.898 2.709", "H -0.473 1.163 2.584", "H 2.442 -3.433 1.967", "H -0.045 1.502 1.073", "H -1.759 -0.445 -0.011", "H 0.245 3.301 -3.561", "H 2.613 0.496 2.777", "H 0.322 3.138 -0.194", "H -1.475 -2.468 0.541", "H -0.644 -1.933 -1.304", "H -2.497 0.800 0.607", "H -1.132 -0.889 3.761", "H 1.205 -0.135 -0.868", "H 2.414 0.181 0.123"], "intermediate 3": ["O 0.623 -1.587 2.380", "Zr -1.177 -0.735 1.924", "O -2.511 -1.893 2.812", "O -1.429 0.594 3.833", "O -1.155 -1.371 0.068", "Zr -0.538 -0.655 -1.679", "O -2.661 0.791 1.037", "O 0.229 0.371 -3.599", "F -1.427 -1.929 -2.918", "O 1.361 -1.728 -1.564", "P 2.208 -0.655 -0.816", "O 2.541 -1.149 0.650", "O 1.150 0.498 -0.743", "O 3.499 -0.290 -1.481", "O 0.158 1.138 1.592", "O -1.768 0.964 -1.443", "O 2.825 0.789 -3.879", "H -1.650 1.826 -1.867", "H -2.937 -1.948 3.678", "H -1.776 0.213 4.655", "H -2.790 1.644 1.480", "H -0.123 0.082 -4.455", "H -2.396 0.987 0.082", "H 1.767 -1.326 1.284", "H 1.209 0.555 -3.734", "H 0.617 1.013 0.707", "H -0.311 1.986 1.534", "H -0.766 1.257 4.088", "H 3.044 1.733 -3.874", "H 1.013 -1.608 3.267", "H 3.171 0.434 -3.017"], "intermediate 4": ["O 1.858 -0.583 0.951", "Zr 1.931 1.637 0.514", "O 2.605 1.010 -1.500", "O 3.800 1.463 1.177", "O 0.070 1.309 -0.542", "Zr -0.976 -0.341 -1.497", "O 0.838 -0.605 -2.431", "O -2.069 0.848 -2.642", "F -1.750 -2.096 -2.159", "O -2.446 -0.080 0.153", "P -1.688 -0.875 1.246", "O -1.263 -0.101 2.459", "O -2.582 -2.086 1.739", "O -0.503 -1.440 0.393", "O -3.218 -3.551 -0.367", "O 1.834 3.576 0.464", "O 0.712 1.586 2.369", "H 0.958 -1.011 0.801", "H 3.508 0.668 -1.586", "H 4.389 0.698 1.241", "H 1.160 -1.459 -2.754", "H -2.897 1.334 -2.528", "H -2.733 -3.080 -1.081", "H 2.195 -0.895 1.804", "H 1.969 0.338 -1.946", "H -4.154 -3.488 -0.612", "H -2.884 -2.675 0.978", "H -0.532 2.051 -0.368", "H 1.546 4.483 0.616", "H 0.383 2.435 2.704", "H -0.063 0.926 2.408"], "saddle 4": ["O 0.667 -1.199 2.069", "Zr -0.982 0.371 1.998", "O -2.165 -1.148 2.568", "O -2.151 1.887 2.555", "O -1.226 0.387 0.047", "Zr -0.769 0.305 -1.863", "O -0.384 2.219 -2.367", "O -0.381 -0.274 -4.142", "F -2.621 0.498 -2.589", "O 0.913 -1.014 -1.772", "P 2.113 -0.393 -0.999", "O 2.499 -1.176 0.228", "O 1.732 1.067 -0.770", "O 3.397 -0.479 -1.967", "O 0.852 1.633 1.577", "O -1.649 -1.914 -1.882", "O -0.074 0.657 4.150", "H -1.009 -2.621 -2.065", "H -2.006 -2.099 2.495", "H 3.287 -0.001 -2.807", "H 0.457 2.563 -2.029", "H 0.534 -0.512 -4.363", "H -2.347 2.323 3.394", "H 1.397 -1.201 1.364", "H -0.665 0.354 -4.825", "H 1.259 1.449 0.664", "H 1.576 1.653 2.221", "H -2.416 -2.091 -2.451", "H 0.382 -2.118 2.185", "H 0.452 -0.071 4.519", "H -0.674 0.944 4.857"], "saddle 5": ["O 1.377 -1.556 0.467", "Zr 1.975 0.611 0.240", "O 2.548 0.344 -1.726", "O 3.685 0.004 1.077", "O -0.038 0.729 -0.627", "Zr -1.335 -0.439 -1.794", "O 0.592 -0.905 -2.771", "O -2.140 0.826 -3.037", "F -1.773 -2.265 -2.413", "O -2.673 -0.373 -0.213", "P -2.175 -1.058 1.109", "O -1.759 -0.038 2.141", "O -3.443 -1.812 1.740", "O -1.120 -2.063 0.681", "O -1.578 2.424 0.842", "O 2.185 2.564 0.493", "O 0.821 0.620 2.236", "H 0.392 -1.773 0.583", "H 3.436 0.020 -1.936", "H 4.058 -0.867 1.267", "H 1.447 -0.445 -2.430", "H -2.603 0.673 -3.875", "H -1.757 1.655 1.431", "H 1.865 -2.077 1.122", "H 0.815 -1.807 -3.047", "H -1.052 3.035 1.380", "H -3.790 -2.533 1.188", "H -0.549 1.441 -0.153", "H 1.880 3.269 1.079", "H 0.850 1.458 2.722", "H -0.141 0.339 2.224"]}, "run_times": ["search by a learned potential (OrbMol-v2) plus a model of solvation (31 atoms): 1,017 s on 32 vCPUs (AMD EPYC).", "convergence of saddles, with the descents to their ends, by B3LYP-D4 in C-PCM water, in PySCF, 19 runs (31 atoms): 539 to 2,916 s each on 16 vCPUs (AMD EPYC, Intel Xeon).", "relaxation of the lowest candidates by B3LYP-D4 in C-PCM water, in PySCF, 13 runs (31 atoms): 678 to 2,238 s each on 16 vCPUs (AMD EPYC, Intel Xeon).", "search by a learned potential (OrbMol-v2) plus a model of solvation, 6 runs (13 to 31 atoms): 111 to 3,111 s each on 16 vCPUs (AMD EPYC, Intel Xeon).", "vibrations by B3LYP-D4 in C-PCM water, in PySCF, 12 runs (31 atoms): 1,365 to 2,593 s each on 32 vCPUs (AMD EPYC, Intel Xeon).", "def2-TZVPD single points in PySCF, in four functionals in SMD water, and in ωB97M-V also in C-PCM and a vacuum, 22 runs (31 atoms): 1,195 to 2,232 s each on 8 vCPUs (AMD EPYC, Intel Xeon).", "relaxation of the lowest candidates by B3LYP-D4 in C-PCM water, in PySCF, 2 runs (13 to 14 atoms): 277 to 318 s each on 8 vCPUs (AMD EPYC).", "vibrations by B3LYP-D4 in C-PCM water, in PySCF, 4 runs (13 to 17 atoms): 201 to 252 s each on 16 vCPUs (AMD EPYC, Intel Xeon).", "relaxation of the lowest candidates by B3LYP-D4 in C-PCM water, in PySCF, 4 runs (8 to 17 atoms): 66 to 276 s each on 4 vCPUs (AMD EPYC, Intel Xeon).", "def2-TZVPD single points in PySCF, in four functionals in SMD water, and in ωB97M-V also in C-PCM and a vacuum, 6 runs (8 to 17 atoms): 120 to 556 s each on 4 vCPUs (AMD EPYC, Intel Xeon).", "search by a learned potential (OrbMol-v2) plus a model of solvation, 2 runs (8 to 9 atoms): 161 to 228 s each on 4 vCPUs (AMD EPYC).", "vibrations by B3LYP-D4 in C-PCM water, in PySCF, 2 runs (8 to 9 atoms): 79 to 128 s each on 4 vCPUs (AMD EPYC).", "ωB97M-V/def2-QZVPPD single point in SMD water, in PySCF, 11 runs (31 atoms): 437 to 751 s each on 32 vCPUs (AMD EPYC, Intel Xeon).", "ωB97M-V/def2-QZVPPD single point in SMD water, in PySCF, 2 runs (14 to 17 atoms): 112 to 198 s each on 8 vCPUs (AMD EPYC)."]}